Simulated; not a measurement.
{"formula": "LaTaO4", "space_group": "P2_1/c", "property": "point defect", "of": {"defect": "interstitial H"}, "method": {"name": "DD-RSH-CAM supercell at one k-point, with the atoms held where r²SCAN left them after a search in PBEsol, and corrected for its size", "program": "VASP 6.6.1, with our DFT code for the band gap and the permittivities, and pydefect 0.10.1 for the correction", "known_error": "Hydrogen's levels were 0.13 eV from measured ones on average in eight semiconductors, though in wide gaps it came out deep where a shallow state is also seen."}, "notes": ["Charges from +1 to −1 were calculated, in a supercell of 48 atoms whose images lie 9.5 Å apart. There, at one mean-value k-point, away from Γ, VASP relaxed eleven defect structures with PBEsol, and then, with r²SCAN, the best at each charge that the defect held. A relaxation stops, often at its first step in the second functional, once it is predicted to gain under 4 meV more in the first or 8 meV in the second, and that gain is counted. One that runs out of steps may have up to 50 meV left. The size correction (after Kumagai and Oba) uses a static permittivity of 28 to 120 by axis.", "Only its likeliest places were calculated, so a lower one may have been missed. Only the nearest neighbours are listed, so longer bonds may be left out.", "The remaining notes are on the crystal's structure and ground state.", "In a wide-gap oxide of Ti, V, Nb, Ta, Mo or W, the gap in r²SCAN is typically 0 to 15% below the measured edge of absorption, by our tests."], "caution": "Some of these results are doubtful; see the notes after them.", "values": {"host_band_gap_eV": 6.18, "stable_charges": [1, -1], "transition_levels": [{"charges": "+1/-1", "above_valence_band_eV": 5.03, "below_conduction_band_eV": 1.15}]}, "structure": {"cell": {"a": 7.67, "b": 5.576, "c": 7.822, "beta": 101.4}, "sites": [["La", "4e", 0.1552, 0.2275, 0.4027], ["Ta", "4e", 0.3329, 0.7344, 0.197], ["O", "4e", 0.1183, 0.5171, 0.1686], ["O", "4e", 0.1649, -0.01, 0.1368], ["O", "4e", 0.332, 0.6662, 0.9479], ["O", "4e", 0.4474, 0.083, 0.7894]], "relaxed_in": "r²SCAN", "starting_structure": "a measured one from the Crystallography Open Database"}, "ground_state": {"method": "r²SCAN", "program": "our DFT code", "energy_above_hull_meV_per_atom": 0, "magnetic_order": "none"}, "notes_on_the_results": {"notes": ["VASP then ran DD-RSH-CAM on three of the defect's structures and on the perfect cell, with the atoms held. Those are the states that were stable in r²SCAN or might become so, and the hybrid hasn't tested any other charge. The valence-band top is the perfect cell's highest level, moved by r²SCAN's step from its k-point to the true top, and the gap of 6.2 eV is DD-RSH-CAM's by our DFT code. These values leave out spin–orbit coupling, which narrows the ground state's gap by 0.05 eV. DD-RSH-CAM's share of exact exchange falls from 100% at short range to 21% at long range, which is the inverse of the crystal's electronic permittivity, and is half way between at 0.3 Å. Where a band edge is made of d levels whose shell isn't full, DD-RSH-CAM's gap can be far too wide: by 1 to 3 eV in the monoxides from MnO to NiO (Liu et al., 2020, J. Phys.: Condens. Matter 32, 015502). In our tests it is 0.7 eV too wide in TiO₂, whose shell is empty, and in LiCoO₂, whose cobalt has no moment, it is 6.5 eV where HSE06 gives 4.2.", "As the Fermi level rises through the gap, the defect's charge goes from +1 to −1. (+1/−1) lies 5.03 eV above the valence-band top and 1.15 eV below the conduction-band bottom. It takes more than one electron at once (negative U), and there the charge 0 lies 0.50 eV higher.", "Counting from the valence-band top, the study from r²SCAN's energies, in HSE06's gap of 5.0 eV, has (+1/−1) at 4.11 eV. That puts (+1/−1) 0.92 eV below HSE06's conduction-band bottom.", "At a charge of +1, it has 1 O at 1.03 Å. At a charge of −1, it has 1 Ta at 1.82 Å and 1 La at 2.52 Å, and one O atom has moved 1.2 Å away from it.", "At a charge of 0, DD-RSH-CAM leaves a force of 0.7 eV/Å, net of any in the perfect cell, on an atom of a localised state that misses being stable by 0.50 eV, so that state might gain up to some tenths of an eV by relaxing."]}, "run_times": {"this_property": ["Our DFT code, r²SCAN DFPT permittivity and Born charges with their ground state (24 atoms, 32 k-points, further k-points of its own for the field's response): 34 s on 16 vCPUs (AMD EPYC).", "Our DFT code, RPA@r²SCAN dielectric matrix at one q-point with its ground state (24 atoms, 2 k-points, 1,368 empty bands, 150 eV screening cutoff): 27 s on 16 vCPUs (AMD EPYC).", "Our DFT code, DD-RSH-CAM single point (24 atoms, 18 k-points): 78 s on 16 vCPUs (AMD EPYC).", "Our DFT code, DD-RSH-CAM's screened stand-in single point with band energies (24 atoms, 18 k-points, bands at 5 k-points): 2.9 min on 16 vCPUs (Intel Xeon).", "Our DFT code, r²SCAN single point (24 atoms, 32 k-points): 9 s on 4 vCPUs (AMD EPYC 9R45).", "Our DFT code, HSE06 single point with band energies (24 atoms, 18 k-points, bands at 5 k-points): 2.4 min on 16 vCPUs (AMD EPYC).", "Our DFT code, r²SCAN single point with band energies (24 atoms, 54 k-points, bands at 4 k-points): 18 s on 4 vCPUs (Intel Xeon Platinum 8488C).", "Our DFT code, r²SCAN DFPT Γ-point phonons, permittivity and Born charges with their ground state (24 atoms, 32 k-points, further k-points of its own for the field's response): 7.3 min on 4 vCPUs (Intel Xeon Platinum 8488C).", "Our DFT code, r²SCAN DFPT Γ-point phonons with their ground state (24 atoms, 120 k-points): 90 s on 16 vCPUs (AMD EPYC).", "pydefect, finite-size charge corrections, 20 runs: 2 to 3 s each on 4 vCPUs, summing to 47 s.", "Its runs, timed or not, include those on the perfect crystal, and the semilocal search for the defect's structures."]}}